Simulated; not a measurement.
{"formula": "La2CoNi", "space_group": "Amm2", "property": "Bader charges", "method": {"name": "r²SCAN, with Bader's analysis of the density", "program": "our DFT code", "known_error": "In our tests on over 100 crystals, our DFT code's and VASP's mean charges of an element differed by 0.01 e in the median, and by about 0.3 e at most, in perchlorates, where our DFT code's match a calculation with all the electrons."}, "notes": ["A Bader charge is not an oxidation state: in a salt it's usually smaller, and in an alloy it also counts how the atoms share the space.", "Our own script averages the atoms' charges, and gives any maximum of the density on a bond between two like atoms of a non-metal or metalloid to those atoms.", "Electrons between the atoms, as in an electride, count as an atom's unless the density has a maximum there.", "The remaining notes are on the crystal's structure and ground state.", "r²SCAN puts the magnetic metals Cr, Fe and Co too low in energy beside many of their compounds, so one that has been made can seem unstable, most of all where that element is among its competing phases.", "r²SCAN can give a metal moments that are too large, or that the real one lacks, and can choose the wrong order."], "structure": {"cell": {"a": 3.967, "b": 3.932, "c": 12.358}, "sites": [["La", "2a", 0, 0, 0], ["La", "2b", 0.5, 0, 0.2696], ["Co", "2a", 0, 0, 0.6847], ["Ni", "2b", 0.5, 0, 0.5696]], "relaxed_in": "r²SCAN", "starting_structure": "a calculated one from the Alexandria database"}, "values": {"mean_charges_e": {"La": 1.09, "Co": -1.02, "Ni": -1.17}, "mean_basin_volumes_Å3": {"La": 26.2, "Co": 22.1, "Ni": 21.9}}, "ground_state": {"method": "r²SCAN", "program": "our DFT code", "energy_above_hull_meV_per_atom": 89, "magnetic_order": "antiferromagnetic"}, "run_times": {"this_property": ["Our DFT code, r²SCAN single point with Bader charges (8 atoms, 480 k-points, spin-polarised): 42 s on 16 vCPUs (AMD EPYC)."]}}